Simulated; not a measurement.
{"material": "Cu(111) on Mo-ended MoB₂(0001) (rhombohedral MoB₂ structure)", "family": "metal films on borides", "design": {"metal": "Cu(111)", "substrate": "MoB2(0001):Mo"}, "interface": "Cu(111) on Mo-ended MoB₂(0001) (rhombohedral MoB₂ structure)", "metal_structure": "fcc", "model": "A clean film on a clean face, at 0 K. It is strained to a common cell with at least six of its atoms to a layer, and never to a smaller one or a multiple of that, even where the two lattices match, so it usually meets the face at many different sites. The work of adhesion is the work to part them, or twice the metal's surface energy if that is less. The contact angle follows from it by the Young–Dupré equation.", "method": "r²SCAN+rVV10 with PAW at 450 eV, in the DFT code. The learned potential PET-MAD searched for the face's reconstruction and the film's placing, and DFT relaxed the lowest that it found, with the ceramic's lower half held and the film's outer layers rigid. There is no dipole correction. Each material's crystal and surface energy, and an insulator's band edges, were calculated once beforehand, and aren't among this design's timed runs.", "check_against_measurements": {"summary": "The work of adhesion was compared with published wetting, mostly read at second hand (Samsonov 1973, Passerone 2006 and 2007, and others). Nearly all is of liquid drops, whose works were divided by 0.78, the median ratio of the liquids' measured tensions to the calculated surface energies. On 18 pairs, changes were 1.21 J/m² off, against 1.36 for predicting none. All 18 were calculated to wet fully, though 13 were measured at over 90°, perhaps on oxidised faces. Each value is then twice the metal's surface energy, whatever the substrate. With one disputed pair, Cu on TiB₂, the method is no better than predicting no change. The height is unchecked. Those pairs are all on TiB₂, ZrB₂ and HfB₂, so the other borides are unchecked, as are films of Sb, Bi and compounds.", "properties": {"work of adhesion": {"bar": "missed, with an error in a change of 1.21 J/m² where at most 0.45 was allowed, and 55% of signs right where 80% were needed", "least_change_taken_as_resolved": "1.3 J/m²"}}}, "warnings": ["This face's ending names its highest atoms, or an ionic crystal's highest cation, which needn't make up its whole outer plane."], "work_of_adhesion_J_per_m2": 3.71, "work_to_part_J_per_m2": 3.87, "work_to_part_before_sides_relax_J_per_m2": 4.17, "work_to_part_by_PET_MAD_J_per_m2": 3.51, "given_back_as_sides_relax_J_per_m2": {"film": 0.24, "ceramic": 0.05}, "contact_angle_degrees": 0, "metal_surface_energy_J_per_m2": 1.85, "ceramic_surface_energy_mean_of_both_faces_J_per_m2": 3.67, "first_layer_above_highest_ceramic_atom_angstrom": 2.21, "first_layer_to_nearest_ceramic_atom": {"Cu–B": {"least_angstrom": 3.71, "mean_angstrom": 3.88, "film_atoms": 13, "film_atoms_near_the_least": 12, "near_means_within_angstrom": 0.35}, "Cu–Mo": {"least_angstrom": 2.48, "mean_angstrom": 2.58, "film_atoms": 13, "film_atoms_near_the_least": 13, "near_means_within_angstrom": 0.35}}, "in_the_top_angstrom_of_a_cell_of_the_bare_face": "1 Mo", "area_angstrom2": 70.6, "film_principal_strains": [-0.0055, -0.0055], "angle_as_laid_between_film_shortest_in_plane_bond_and_face_shortest_repeat_degrees": 13.9, "k_mesh": [3, 3, 1], "crystals": ["MoB₂ is indexed in R-3m, with a = 3.010 Å, c = 20.848 Å, as DFT relaxed it. It started from the Materials Project's entry mp-2331, which PET-MAD relaxed first."], "structure_relaxed_by_PET_MAD": {"cell_angstrom": [[9.029, 0.0, 0.0], [-4.514, 7.819, 0.0], [0.0, 0.0, 31.809]], "elements": ["B", "B", "B", "B", "B", "B", "B", "B", "B", "B", "B", "B", "B", "B", "B", "B", "B", "B", "Mo", "Mo", "Mo", "Mo", "Mo", "Mo", "Mo", "Mo", "Mo", "B", "B", "B", "B", "B", "B", "B", "B", "B", "B", "B", "B", "B", "B", "B", "B", "B", "B", "Mo", "Mo", "Mo", "Mo", "Mo", "Mo", "Mo", "Mo", "Mo", "B", "B", "B", "B", "B", "B", "B", "B", "B", "B", "B", "B", "B", "B", "B", "B", "B", "B", "Mo", "Mo", "Mo", "Mo", "Mo", "Mo", "Mo", "Mo", "Mo", "B", "B", "B", "B", "B", "B", "B", "B", "B", "B", "B", "B", "B", "B", "B", "B", "B", "B", "Mo", "Mo", "Mo", "Mo", "Mo", "Mo", "Mo", "Mo", "Mo", "Cu", "Cu", "Cu", "Cu", "Cu", "Cu", "Cu", "Cu", "Cu", "Cu", "Cu", "Cu", "Cu", "Cu", "Cu", "Cu", "Cu", "Cu", "Cu", "Cu", "Cu", "Cu", "Cu", "Cu", "Cu", "Cu", "Cu", "Cu", "Cu", "Cu", "Cu", "Cu", "Cu", "Cu", "Cu", "Cu", "Cu", "Cu", "Cu", "Cu", "Cu", "Cu", "Cu", "Cu", "Cu", "Cu", "Cu", "Cu", "Cu", "Cu", "Cu", "Cu"], "positions_angstrom": [[1.506, 0.872, 5.5], [0.001, 3.478, 5.5], [-1.504, 6.084, 5.5], [4.515, 0.872, 5.5], [3.01, 3.478, 5.5], [1.506, 6.084, 5.5], [7.525, 0.872, 5.5], [6.02, 3.478, 5.5], [4.515, 6.084, 5.5], [0.001, 0.003, 5.51], [-1.504, 2.61, 5.51], [-3.009, 5.216, 5.51], [3.01, 0.003, 5.51], [1.506, 2.61, 5.51], [0.001, 5.216, 5.51], [6.02, 0.003, 5.51], [4.515, 2.61, 5.51], [3.01, 5.216, 5.51], [0.0, 1.74, 7.093], [-1.504, 4.346, 7.093], [-3.009, 6.953, 7.093], [3.01, 1.74, 7.093], [1.505, 4.346, 7.093], [0.0, 6.953, 7.093], [6.02, 1.74, 7.093], [4.515, 4.346, 7.093], [3.01, 6.953, 7.093], [0.0, 0.001, 8.689], [-1.505, 2.608, 8.689], [-3.01, 5.214, 8.689], [3.01, 0.001, 8.689], [1.505, 2.608, 8.689], [-0.0, 5.214, 8.689], [6.019, 0.001, 8.689], [4.514, 2.608, 8.689], [3.01, 5.214, 8.689], [0.001, 1.739, 9.286], [-1.504, 4.345, 9.286], [-3.008, 6.952, 9.286], [3.011, 1.739, 9.286], [1.506, 4.345, 9.286], [0.001, 6.952, 9.286], [6.02, 1.739, 9.286], [4.516, 4.345, 9.286], [3.011, 6.952, 9.286], [0.0, 0.0, 10.894], [-1.505, 2.606, 10.894], [-3.01, 5.213, 10.894], [3.01, 0.0, 10.894], [1.505, 2.606, 10.894], [-0.0, 5.213, 10.894], [6.019, 0.0, 10.894], [4.514, 2.606, 10.894], [3.01, 5.213, 10.894], [0.002, 1.737, 12.447], [-1.504, 4.342, 12.446], [-3.01, 6.948, 12.445], [3.009, 1.738, 12.448], [1.507, 4.342, 12.448], [-0.0, 6.949, 12.445], [6.017, 1.737, 12.447], [4.513, 4.341, 12.448], [3.01, 6.946, 12.447], [1.506, 0.869, 12.493], [0.002, 3.475, 12.493], [-1.504, 6.08, 12.492], [4.513, 0.869, 12.494], [3.01, 3.474, 12.5], [1.506, 6.079, 12.494], [7.524, 0.867, 12.49], [6.018, 3.473, 12.494], [4.515, 6.078, 12.494], [0.001, -0.002, 14.033], [-1.504, 2.605, 14.033], [-3.008, 5.207, 14.041], [3.007, -0.0, 14.038], [1.506, 2.609, 14.047], [0.004, 5.214, 14.039], [6.02, -0.001, 14.034], [4.512, 2.604, 14.051], [3.014, 5.211, 14.05], [1.496, 0.878, 15.637], [0.003, 3.481, 15.636], [-1.508, 6.078, 15.628], [4.5, 0.87, 15.64], [3.008, 3.476, 15.685], [1.514, 6.082, 15.64], [7.522, 0.866, 15.62], [6.009, 3.462, 15.644], [4.516, 6.071, 15.642], [-0.008, -0.003, 16.261], [-1.502, 2.597, 16.259], [-3.006, 5.19, 16.281], [2.99, -0.0, 16.275], [1.496, 2.611, 16.298], [0.008, 5.221, 16.277], [6.019, 0.001, 16.263], [4.505, 2.594, 16.31], [3.02, 5.214, 16.305], [1.441, 0.845, 17.799], [-0.05, 3.512, 17.794], [-1.505, 6.082, 17.79], [4.502, 0.786, 17.796], [2.982, 3.487, 17.842], [1.51, 6.145, 17.802], [7.523, 0.871, 17.782], [6.089, 3.413, 17.805], [4.593, 6.12, 17.8], [3.475, 5.826, 20.073], [6.192, 6.562, 20.051], [4.416, 8.16, 20.018], [2.823, 10.117, 20.03], [5.373, 4.305, 20.099], [8.711, 6.975, 20.042], [7.183, 8.83, 20.07], [5.306, 10.409, 20.038], [7.836, 4.636, 20.04], [1.957, 7.701, 20.028], [9.484, 9.689, 20.057], [12.127, 3.413, 20.365], [10.219, 4.983, 20.083], [4.115, 4.483, 22.257], [6.557, 5.064, 22.173], [4.78, 6.833, 22.141], [3.07, 8.659, 22.131], [1.371, 10.509, 22.172], [8.96, 5.644, 22.164], [7.249, 7.43, 22.165], [5.527, 9.2, 22.158], [8.314, 3.233, 22.138], [11.345, 6.256, 22.176], [9.667, 8.078, 22.14], [7.968, 9.823, 22.255], [10.683, 3.82, 22.246], [4.46, 3.043, 24.253], [6.891, 3.645, 24.253], [5.155, 5.449, 24.253], [3.418, 7.254, 24.253], [1.682, 9.058, 24.253], [9.322, 4.246, 24.253], [7.586, 6.051, 24.253], [5.849, 7.855, 24.253], [4.113, 9.66, 24.253], [11.753, 4.848, 24.253], [10.016, 6.652, 24.253], [8.28, 8.457, 24.253], [6.544, 10.261, 24.253], [3.766, 5.85, 26.309], [6.197, 6.452, 26.309], [4.46, 8.256, 26.309], [2.724, 10.061, 26.309], [5.502, 4.046, 26.309], [8.627, 7.053, 26.309], [6.891, 8.858, 26.309], [5.155, 10.662, 26.309], [7.933, 4.647, 26.309], [2.029, 7.655, 26.309], [9.322, 9.459, 26.309], [12.1, 3.444, 26.309], [10.364, 5.249, 26.309]]}, "structure_relaxed_by_DFT": {"cell_angstrom": [[9.029, 0.0, 0.0], [-4.514, 7.819, 0.0], [0.0, 0.0, 31.809]], "elements": ["B", "B", "B", "B", "B", "B", "B", "B", "B", "B", "B", "B", "B", "B", "B", "B", "B", "B", "Mo", "Mo", "Mo", "Mo", "Mo", "Mo", "Mo", "Mo", "Mo", "B", "B", "B", "B", "B", "B", "B", "B", "B", "B", "B", "B", "B", "B", "B", "B", "B", "B", "Mo", "Mo", "Mo", "Mo", "Mo", "Mo", "Mo", "Mo", "Mo", "B", "B", "B", "B", "B", "B", "B", "B", "B", "B", "B", "B", "B", "B", "B", "B", "B", "B", "Mo", "Mo", "Mo", "Mo", "Mo", "Mo", "Mo", "Mo", "Mo", "B", "B", "B", "B", "B", "B", "B", "B", "B", "B", "B", "B", "B", "B", "B", "B", "B", "B", "Mo", "Mo", "Mo", "Mo", "Mo", "Mo", "Mo", "Mo", "Mo", "Cu", "Cu", "Cu", "Cu", "Cu", "Cu", "Cu", "Cu", "Cu", "Cu", "Cu", "Cu", "Cu", "Cu", "Cu", "Cu", "Cu", "Cu", "Cu", "Cu", "Cu", "Cu", "Cu", "Cu", "Cu", "Cu", "Cu", "Cu", "Cu", "Cu", "Cu", "Cu", "Cu", "Cu", "Cu", "Cu", "Cu", "Cu", "Cu", "Cu", "Cu", "Cu", "Cu", "Cu", "Cu", "Cu", "Cu", "Cu", "Cu", "Cu", "Cu", "Cu"], "positions_angstrom": [[1.506, 0.872, 5.5], [0.001, 3.478, 5.5], [-1.504, 6.084, 5.5], [4.515, 0.872, 5.5], [3.01, 3.478, 5.5], [1.506, 6.084, 5.5], [7.525, 0.872, 5.5], [6.02, 3.478, 5.5], [4.515, 6.084, 5.5], [0.001, 0.003, 5.51], [-1.504, 2.61, 5.51], [-3.009, 5.216, 5.51], [3.01, 0.003, 5.51], [1.506, 2.61, 5.51], [0.001, 5.216, 5.51], [6.02, 0.003, 5.51], [4.515, 2.61, 5.51], [3.01, 5.216, 5.51], [0.0, 1.74, 7.093], [-1.504, 4.346, 7.093], [-3.009, 6.953, 7.093], [3.01, 1.74, 7.093], [1.505, 4.346, 7.093], [0.0, 6.953, 7.093], [6.02, 1.74, 7.093], [4.515, 4.346, 7.093], [3.01, 6.953, 7.093], [0.0, 0.001, 8.689], [-1.505, 2.608, 8.689], [-3.01, 5.214, 8.689], [3.01, 0.001, 8.689], [1.505, 2.608, 8.689], [0.0, 5.214, 8.689], [6.019, 0.001, 8.689], [4.514, 2.608, 8.689], [3.01, 5.214, 8.689], [0.001, 1.739, 9.286], [-1.504, 4.345, 9.286], [-3.008, 6.952, 9.286], [3.011, 1.739, 9.286], [1.506, 4.345, 9.286], [0.001, 6.952, 9.286], [6.02, 1.739, 9.286], [4.516, 4.345, 9.286], [3.011, 6.952, 9.286], [0.0, 0.0, 10.894], [-1.505, 2.606, 10.894], [-3.01, 5.213, 10.894], [3.01, 0.0, 10.894], [1.505, 2.606, 10.894], [0.0, 5.213, 10.894], [6.019, 0.0, 10.894], [4.514, 2.606, 10.894], [3.01, 5.213, 10.894], [0.002, 1.738, 12.44], [-1.503, 4.344, 12.439], [-3.009, 6.949, 12.44], [3.01, 1.739, 12.441], [1.507, 4.344, 12.441], [0.0, 6.951, 12.439], [6.018, 1.739, 12.44], [4.515, 4.343, 12.441], [3.011, 6.949, 12.44], [1.506, 0.869, 12.495], [0.002, 3.476, 12.495], [-1.504, 6.082, 12.494], [4.514, 0.869, 12.496], [3.01, 3.475, 12.502], [1.506, 6.082, 12.495], [7.525, 0.869, 12.493], [6.02, 3.475, 12.496], [4.516, 6.08, 12.496], [0.001, -0.001, 14.041], [-1.502, 2.606, 14.042], [-3.008, 5.207, 14.049], [3.008, 0.002, 14.049], [1.506, 2.608, 14.055], [0.006, 5.215, 14.049], [6.021, 0.001, 14.042], [4.514, 2.606, 14.057], [3.014, 5.213, 14.056], [1.502, 0.88, 15.677], [0.007, 3.482, 15.676], [-1.502, 6.08, 15.671], [4.506, 0.872, 15.681], [3.013, 3.476, 15.713], [1.521, 6.082, 15.678], [7.527, 0.867, 15.652], [6.012, 3.463, 15.682], [4.522, 6.071, 15.679], [-0.0, -0.003, 16.28], [-1.496, 2.602, 16.279], [-2.998, 5.196, 16.301], [2.998, -0.0, 16.298], [1.496, 2.611, 16.32], [0.012, 5.224, 16.298], [6.022, 0.005, 16.28], [4.51, 2.596, 16.333], [3.025, 5.219, 16.324], [1.454, 0.847, 17.811], [-0.061, 3.503, 17.81], [-1.499, 6.081, 17.805], [4.526, 0.785, 17.813], [2.98, 3.486, 17.835], [1.521, 6.138, 17.813], [7.528, 0.865, 17.78], [6.078, 3.425, 17.814], [4.59, 6.13, 17.81], [3.433, 5.829, 20.033], [6.196, 6.579, 20.022], [4.404, 8.148, 19.974], [2.829, 10.112, 19.978], [5.348, 4.335, 20.073], [8.707, 6.966, 20.015], [7.2, 8.836, 20.053], [5.32, 10.395, 20.014], [7.804, 4.632, 20.018], [1.934, 7.732, 19.986], [9.474, 9.728, 20.038], [12.115, 3.426, 20.311], [10.188, 4.969, 20.057], [4.1, 4.484, 22.2], [6.547, 5.073, 22.122], [4.768, 6.828, 22.085], [3.065, 8.662, 22.084], [1.378, 10.521, 22.123], [8.952, 5.642, 22.116], [7.251, 7.435, 22.116], [5.524, 9.189, 22.111], [8.318, 3.233, 22.081], [11.329, 6.262, 22.121], [9.659, 8.091, 22.086], [7.967, 9.839, 22.198], [10.683, 3.815, 22.191], [4.462, 3.041, 24.185], [6.893, 3.642, 24.185], [5.156, 5.446, 24.185], [3.42, 7.251, 24.185], [1.684, 9.055, 24.185], [9.323, 4.244, 24.185], [7.587, 6.048, 24.185], [5.851, 7.852, 24.185], [4.114, 9.657, 24.185], [11.754, 4.845, 24.185], [10.018, 6.65, 24.185], [8.282, 8.454, 24.185], [6.545, 10.258, 24.185], [3.767, 5.848, 26.241], [6.198, 6.449, 26.241], [4.462, 8.253, 26.241], [2.726, 10.058, 26.241], [5.504, 4.043, 26.241], [8.629, 7.05, 26.241], [6.893, 8.855, 26.241], [5.156, 10.659, 26.241], [7.934, 4.645, 26.241], [2.031, 7.652, 26.241], [9.323, 9.456, 26.241], [12.102, 3.442, 26.241], [10.365, 5.246, 26.241]]}, "work_of_adhesion_is_capped": "The calculated work to part is larger than the metal's own work of cohesion, so the work of adhesion is the latter. The work to part is the interface's, and a margin of under about 0.1 J/m² doesn't settle which would break first.", "run_times": ["search of a film's placings with PET-MAD (160 atoms): 69 s on 16 vCPUs (AMD EPYC).", "r²SCAN+rVV10 relaxation of a slab, 5 runs (52 to 160 atoms): 38 to 580 s each on 16 vCPUs (AMD EPYC, Intel Xeon)."]}